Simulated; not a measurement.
{"property": "capture of carriers at a defect's level", "host": "germanium", "formula": "Ge", "space_group": "Fd-3m", "defect": "In on a site of Ge next to S on a site of Ge", "symbol": "In_Ge–S_Ge", "level": "(0/-1)", "series": ["Capture at the levels of In_Ge–S_Ge in germanium", "Capture at the (0/-1) level of In_Ge in germanium, alone and with a neighbouring defect", "Capture at the (0/-1) level of S_Ge in germanium, alone and with a neighbouring defect"], "method": "Every value is calculated by DFT, and not measured, in our plane-wave PAW DFT code. Each is under its method's name: the screened hybrid HSE06; DD-r²SCAN, which is r²SCAN with a share of 1/ε∞ = 0.065 of unscreened exact exchange; the middle-range hybrid HISS; or plain r²SCAN, whose gap is too narrow. The cell has 216 sites, on the measured lattice (at 298 K, doi:10.1107/S0021889875010965), with a shifted 2×2×2 k-mesh and smooth cutoffs centred on 360 eV (HSE06 and HISS) and 390 eV (DD-r²SCAN and r²SCAN). The defect's runs and the band edges take large frozen cores for Ge. Each charge's start came from a search of many sites, shapes and spins in r²SCAN and HSE06, on an earlier build. HSE06 relaxed those starts. To find two states that a downhill path joins, one charge's structure is then given the other charge and relaxed. Each method relaxed both states at those spins, and followed each along the line through the minima, with closed shells kept unpolarised. Lower electronic states were searched for at both minima's structures, and not at the other points. The points take a looser SCF tolerance than the default, which moved a test's energy by under 0.2 meV. Where the carrier leaves its orbital on the defect, the difference of the two curves is extended as a straight line. Levels have Kumagai and Oba's correction (Phys. Rev. B 89, 195205), and count from that method's own band edges. Cross-sections follow Alkauskas, Yan and Van de Walle (Phys. Rev. B 90, 075202), on each method's anharmonic curves. All take HSE06's electron–phonon coupling with the bands within 26 meV of the edge, uncorrected for the cell's charge, and a point charge's Sommerfeld factor at HSE06's harmonic mean mass. That analysis is by our own code. There is no spin–orbit coupling, dispersion term, vibrational entropy or narrowing of the gap by vibrations.", "lab_check": {"result": "This kind missed most of the marks that were set before it was compared with measurements. Only its levels passed. The figures are HSE06's, mostly for Si, Ge and GaN, and no gate oxide or silicon nitride was checked.", "levels": "Passed in HSE06 and DD-r²SCAN, and missed in the other two. 55 of 57 were found, and missed by 0.13 eV on average (10% of the gap), and by up to 0.67. DD-r²SCAN's missed by 0.13, HISS's by 0.18 and r²SCAN's by 0.28. Differences within a host missed by 0.14 eV, which is 90% of their mean size, though those over 0.2 eV had the right sign in 93% of pairs. The only three in oxides (Ga₂O₃ and ZnO) were all about 0.4 eV too shallow (34 to 71% of their depth). HSE06's gaps of GaN and AlN are 8% too narrow, and the other hybrids' 5 to 16% too wide. Oxides' gaps may be further off.", "relaxation_energies": "Missed. 20 were too large by 0.17 eV on average (53% of the measured mean), as an offset and not a factor, and the other hybrids' were larger still. In GaN about 0.07 eV of that comes from how the measured ones are defined. Changes within a host were good to 28%, and those over 0.1 eV had the right sign in 96% of pairs. Ten phonon energies were 37% too low, largely as they leave out the ions beyond the cell.", "light": "Missed. All 16 energies were too low, by 0.45 eV on average (17%; DD-r²SCAN's missed by 12% and HISS's by 11%) and by up to 1.3 in ZnO, though changes over 0.2 eV within a host all had the right sign. Ten widths in GaN were within 11% on average, but their order was unreliable.", "cross_sections": "Missed badly. 30 of 44 got a value. The 16 that release under three times their relaxation energy were off by a median factor of 10, and by up to 10⁵. The other 14 were off by a median factor of about 6,000, and by up to 10¹⁰ or more, nearly all too low, as were all 7 at attractive centres.", "barriers": "Missed. The cross-sections' own had a value for only 11, which missed by 0.02 eV on average, or as much as their size. Of the 16 classical barriers on the curves, 8 were under 0.1 eV, and the rest were 0.12 to 2.3 eV. So a high barrier or a small cross-section here doesn't show that the real capture is slow."}, "known_error": "A random sample, of 69 levels of 25 defects, was repeated in HSE06 in a cell about twice as large, at one k-point. In gaps over 2 eV the levels moved by 0.3% of the gap on average, the relaxation energies by 1.5% of their mean and the barriers by 5% of theirs. In narrower gaps those were 1.3%, 7% and 27%, the last mostly in a few cases. Cross-sections typically moved under twofold, but at worst by over 10⁵ (in Ge). By the later, fuller set of those repeats, about one in nine distances between the minima, and one in seven Huang–Rhys factors, moved by 10% or more. Searching 26 crossings in all coordinates changed their barriers by about 20% of their mean, and lowered 5 by over 0.1 eV. In a small cell, VASP's HSE06 repeated 172 sums of the two relaxation energies to 0.3% of their mean in the wider gaps, and to 0.5% in the narrower. In one more it ended in another electronic state, and was 55% higher. A barrier that rests on an extended curve is rough. Searching 61 defects again, with three times the random moves, found a lower state at 7 of their 183 stable charges (4%).", "definitions": "Q is the mass-weighted distance along the straight line from the higher charge's minimum (x = 0) to the lower's (x = 1). A charge's relaxation energy is its energy at the other's structure above its own minimum. Its phonon energy is from the cell's curvature along Q about that minimum, and its Huang–Rhys factor counts the phonons in its relaxation. A barrier on the curves is the least classical energy at which the two states meet, with the carrier at its band's edge. Tunnelling or a crossing off the line can make a real activation energy far lower, and a repulsive centre's field adds to it. Marcus's is (released − λ)²/4λ, for the mean relaxation energy λ, where the two are within twofold. A capture is inverted if it releases more than the final charge's relaxation energy. Light's energies are vertical ones, between the level and that band's edge. They're given where they lie in the gap and both charges keep the carrier on the defect, and don't show that it glows. A width is at half height, for a Gaussian. It takes one vibration along the line for all those in the cell, and so is narrower than they would give wherever soft and stiff ones both take part. A cross-section is for direct capture by many phonons alone, into one final structure, and is the coefficient over √(3kT/m), with the density-of-states mass. It leaves out capture through excited or hydrogen-like states, other vibrations, Auger capture and light, so a real one can be far larger. The carrier is taken to be in its band, though many oxides trap holes by themselves. A host's atom between the sites, with an empty site beside it, has sometimes just swung aside by about 1 Å, with its bonds whole. A small v is a vacancy.", "notes_with_values_in_HSE06_unless_they_name_another_method": ["Some of these results are doubtful; see the notes after them."], "band_gap_eV": {"HSE06": 0.79, "DD-r²SCAN": 0.7, "HISS": 1.06, "r²SCAN": 0.45}, "level_above_valence_band_eV": {"HSE06": 0.71, "DD-r²SCAN": 0.69, "HISS": 0.87}, "distance_between_the_minima_u½Å": {"HSE06": 8.74, "DD-r²SCAN": 8.38, "HISS": 8.01}, "longest_move_of_an_atom_Å": {"HSE06": 1.18, "DD-r²SCAN": 1.14, "HISS": 1.11}, "states": [{"charge": 0, "net_spin_μB": 1, "structure_in_HSE06": "One S lies on a 4-fold site of Ge, with 3 Ge at 2.48 Å and 1 In at 2.64 Å. One In lies on a 4-fold site of Ge, with 3 Ge at 2.57 Å and 1 S at 2.64 Å. Those two atoms are 2.64 Å apart.", "relaxation_is_a_rough_one_from_an_extended_curve_in": "HSE06 and DD-r²SCAN", "relaxation_energy_eV": {"HSE06": 0.72, "DD-r²SCAN": 0.66, "HISS": 0.65}, "phonon_energy_meV": {"HSE06": 16, "DD-r²SCAN": 15, "HISS": 15}, "Huang_Rhys_factor": {"HSE06": 45.0, "DD-r²SCAN": 43.0, "HISS": 45.0}}, {"charge": -1, "net_spin_μB": 0, "structure_in_HSE06": "One S lies between the sites, with 2 Ge at 2.32 Å and 1 In at 2.57 Å. One In lies on a 4-fold site of Ge, with 3 Ge at 2.56 to 2.58 Å and 1 S at 2.57 Å. A 4-fold site of Ge is empty, 1.13 Å from the S and 2.44 Å from the In. Those two atoms are 2.57 Å apart.", "relaxation_is_a_rough_one_from_an_extended_curve_in": "HSE06, DD-r²SCAN and HISS", "relaxation_energy_eV": {"HSE06": 0.14, "DD-r²SCAN": 0.06}, "phonon_energy_meV": {"HSE06": 15, "DD-r²SCAN": 14, "HISS": 14}, "Huang_Rhys_factor": {"HSE06": 9.7, "DD-r²SCAN": 4.7, "HISS": 54.0}}], "electron_capture": {"reaction": "In_Ge–S_Ge(0) + e⁻ → In_Ge–S_Ge(-1)", "centre": "neutral", "energy_released_eV": {"HSE06": 0.08, "DD-r²SCAN": 0.01, "HISS": 0.2}, "barrier_rests_on_an_extended_curve_in": "HISS", "barrier_on_the_curves_eV": {"HSE06": 0.18, "DD-r²SCAN": 0.18, "HISS": 0.08}, "Marcus's_barrier_eV": {"HISS": 0.09}, "absorbed_light_that_frees_the_carrier_eV": {"HISS": 0.85}, "no_cross_section": "No usable electron–phonon coupling was obtained."}, "hole_capture": {"reaction": "In_Ge–S_Ge(-1) + h⁺ → In_Ge–S_Ge(0)", "centre": "attractive", "energy_released_eV": {"HSE06": 0.71, "DD-r²SCAN": 0.69, "HISS": 0.87}, "barrier_rests_on_an_extended_curve_in": "HSE06, DD-r²SCAN and HISS", "barrier_on_the_curves_eV": {"HSE06": 0.0, "DD-r²SCAN": 0.0, "HISS": 0.04}, "Marcus's_barrier_eV": {"HISS": 0.01}, "emitted_light_eV": {"HISS": 0.21}, "its_width_at_0_K_eV": {"HISS": 0.15}, "no_cross_section": "No usable electron–phonon coupling was obtained."}, "agreement_between_methods": {"the_level_lies": {"in the gap's upper half": "HSE06, DD-r²SCAN and HISS"}, "the_lower_barrier_on_the_curves_is": {"the hole's": "HSE06 and DD-r²SCAN", "neither, within 0.05 eV or both too high": "HISS"}, "the_electron's_capture_is": {"not inverted": "HSE06, DD-r²SCAN and HISS"}, "the_hole's_capture_is": {"not inverted": "HSE06", "inverted": "DD-r²SCAN and HISS"}}, "atoms_in_HSE06": {"orbital_that_takes_the_carrier": "By Löwdin's projections at x = 0.5 and one k-point, which can make like atoms differ, it has 34% on Ge2 (mostly p) and 10% on S1 (mostly p), and 21% on the half of the atoms that is furthest from the defect.", "bonds_and_near_distances_that_change_most_Å_from_0_to_-1": ["Ge2–S1 2.478 → 3.237", "Ge3–S1 2.478 → 2.317", "Ge1–S1 2.478 → 2.318", "S1–In1 2.637 → 2.566", "Ge2–Ge7 2.445 → 2.487", "Ge3–Ge8 2.451 → 2.480"], "columns": "atom | place at x = 0, in Å from the defect's middle | move to x = 1, in Å | moments at x = 0 and 1, in μB", "nearest_atoms": ["S1 | -0.76 -0.76 0.76 | 0.68 -0.69 -0.68 | 0.06 0.00", "In1 | 0.76 0.76 -0.76 | 0.01 0.06 -0.01 | 0.02 0.00", "Ge1 | -2.09 -2.09 -0.86 | 0.03 -0.10 -0.01 | 0.11 0.00", "Ge2 | -2.09 0.86 2.09 | 0.27 -0.19 -0.27 | 0.11 0.00", "Ge3 | 0.86 -2.09 2.09 | 0.01 -0.10 -0.03 | 0.11 0.00", "Ge4 | 2.24 2.24 0.72 | -0.02 0.03 0.04 | 0.00 0.00", "Ge5 | -0.72 2.24 -2.24 | -0.04 0.03 0.02 | 0.00 0.00", "Ge6 | 2.24 -0.72 -2.24 | 0.02 0.06 -0.02 | 0.00 0.00", "Ge7 | -3.46 -0.63 3.46 | 0.09 0.14 -0.09 | 0.01 0.00", "Ge8 | 2.23 -0.59 3.45 | -0.07 0.02 -0.03 | 0.02 0.00"]}, "curves_in_HSE06": {"columns": "x | Q in u½Å | the cell's energy in eV above its own minimum, of In_Ge–S_Ge(0) | of In_Ge–S_Ge(-1). Brackets mark a point that the curve leaves out, as one charge's electrons are changing their state there or before it, and a dash one that wasn't obtained.", "points": ["-0.75 | -6.55 | 2.677 | (2.612)", "-0.59 | -5.18 | 1.456 | (1.477)", "-0.42 | -3.67 | 0.639 | (0.722)", "-0.25 | -2.22 | 0.208 | (0.321)", "0.00 | 0.00 | 0.000 | (0.120)", "0.10 | 0.87 | 0.021 | (0.139)", "0.20 | 1.75 | 0.065 | (0.188)", "0.30 | 2.62 | 0.104 | 0.245", "0.40 | 3.50 | 0.148 | 0.269", "0.50 | 4.37 | 0.213 | 0.237", "0.60 | 5.25 | 0.298 | 0.179", "0.70 | 6.12 | 0.397 | 0.116", "0.80 | 7.00 | 0.503 | 0.059", "0.90 | 7.87 | 0.605 | 0.017", "1.00 | 8.74 | (0.694) | 0.000", "1.25 | 10.96 | (0.904) | 0.162", "1.47 | 12.86 | (1.407) | 0.654", "1.66 | 14.51 | (2.163) | 1.409", "1.87 | 16.34 | (3.324) | 2.578"]}, "host_crystal": {"primitive_cell_Å": ["0.0000 2.8289 -2.8289", "-2.8285 -2.8288 0.0000", "0.0000 2.8289 2.8289"], "supercell_matrix": [[3, 6, 3], [3, 0, 3], [3, 0, -3]], "nearest_image_Å": 17, "means_over_directions_in_HSE06": {"optical_permittivity": 15.36, "static_permittivity": 15.4}, "masses_of_one_band_and_valley_in_HSE06": {"electron": {"density_of_states": 0.21, "harmonic_mean": 0.12}, "hole": {"density_of_states": 0.39, "harmonic_mean": 0.077}}}, "notes_on_the_results": {"notes_with_values_in_HSE06_unless_they_name_another_method": ["In In_Ge–S_Ge(-1), S has left its site.", "In HSE06 and DD-r²SCAN a curve has a hump between the minima, so the straight line is a poor path, and its barriers, phonon energies and cross-sections may be far off.", "In HISS the carrier changes its orbital on the defect between the minima. The curves keep to one orbital, so barriers beyond that change are less sure.", "In HISS an atom moves by over 0.6 Å, so one straight vibration describes the change only roughly.", "In r²SCAN a carrier spread over the cell on relaxing, so there are no values."]}, "run_times": ["HSE06 relaxation and search for lower electronic states in our DFT code, 3 runs (216 atoms): 39 to 78 s each on one H100.", "HSE06 in our DFT code: both charges' relaxations, the points of both curves, and the searches for lower electronic states (216 atoms): 547 s on one H100.", "HSE06 relaxation of the perfect supercell, and band edges in the primitive cell, in our DFT code (216 atoms): 15 s on one H100.", "DD-r²SCAN in our DFT code: both charges' relaxations, the points of both curves, and the searches for lower electronic states (216 atoms): 827 s on one H100.", "DD-r²SCAN relaxation of the perfect supercell, and band edges in the primitive cell, in our DFT code (216 atoms): 21 s on one H200.", "HISS in our DFT code: both charges' relaxations, the points of both curves, and the searches for lower electronic states (216 atoms): 600 s on one H100.", "HISS relaxation of the perfect supercell, and band edges in the primitive cell, in our DFT code (216 atoms): 36 s on one H200.", "r²SCAN in our DFT code: both charges' relaxations, the points of both curves, and the searches for lower electronic states (216 atoms): 5,883 s on 32 vCPUs (AMD EPYC 9755).", "r²SCAN relaxation of the perfect supercell, and band edges in the primitive cell, in our DFT code (216 atoms): 46 s on 32 vCPUs (AMD EPYC)."]}